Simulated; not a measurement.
{"material": "amorphous SiO₂/largely crystalline HfO₂ with an oxide layer of 50% P and 50% Yb, at 3.6×10¹⁴ cations/cm²", "family": "thinner and thicker dipole layers between amorphous silica and largely crystalline hafnia", "design": {"dopant": "P", "codopant": "Yb", "share": 50, "cations": 4}, "added_cations_1e14_per_cm2": {"P": 1.81, "Yb": 1.81}, "method": "Learned potentials made this structure. NEP89 quenched the two films, and PET-MAD relaxed them, and then, with every mass set to 25 u, melted the middle of the stack at 5000 K, held it at 3200 K for 4.5 ps, cooled it to 1400 K in 9 ps and then to 100 K, and relaxed it. r²SCAN in VASP at 420 eV (PAW, Γ point, dipole correction) then relaxed it for up to 12 steps, towards 0.12 eV/Å. Atoms tagged 0 stayed where the potentials put them, and those tagged 2 moved as one body. A threshold shift is the vacuum step of a blank, which is the same stack with a layer of HfO₂, less this stack's. The learned potential is poor for open 4f shells, so it melted Lu in place of Yb, and only the DFT relaxation tells the two apart. There Yb is trivalent, with its 4f electrons held in the core, so their levels are left out of the gap. In trials with P alone, at eight cations a cell, no chain of bonds joined the silica to the hafnia in 3 of 16 cells. The shift of such a cell is that of two separate faces with the oxide between them, and not of a bonded gate stack. Our DFT code has no PAW file of Eu, Gd or Yb with 4f in the core, so VASP calculated these cells. The undoped ones are our DFT code's. The blank's layer has as many cations as this one. What HSE06 adds to the blank is taken from a blank with eight. No cell was tested for whether bonds still join the silica to the hafnia.", "check_against_measurements": "At this dose the method failed its check. With La, Al and Y, mean shifts from the blank were 0.165 V off, where predicting no shift gives 0.166, though the three came out in the measured order. From the stack with no layer, which wasn't the check's zero, they were 0.05 V off. The measured values were interpolated or scaled from other doses, and the other elements and quantities are unchecked at this one. No measured shift was compared for P. No measured shift was compared for Yb.", "limits": "There is no silicon channel, gate metal or fixed charge, and the layer was put at the interface by hand. The potentials have no explicit long-range electrostatics. PET-MAD's energies favour large dipoles more than r²SCAN's do, so it probably exaggerates differences between layers. The slab's free faces can set its gap. The melt's height is fixed by an assumed volume for each oxide, which the added thickness mostly repeats.", "note": "This is one small glass. Its step scatters from glass to glass by 0.6 to 1.2 V, depending on the layer, so only the mean of many is a prediction. A state's shares are of its weight inside VASP's PAW spheres, and another division would give other shares.", "zero_of_the_shifts": "The blank only adds HfO₂ to HfO₂, which should shift nothing, yet its vacuum step lies 0.21 ± 0.05 V from that of the stack with no layer, for an unknown cause. So the zero of these shifts is unsure by about that much, and those from the blank were mostly more negative than the measured ones. This layer's mean shift is negative from the blank and positive from the stack with no layer, so the calculation doesn't show which way it moves a threshold.", "threshold_shift_of_all_cells_V": {"mean": -0.205, "standard_error": 0.078, "cells": 126, "mean_from_the_stack_with_no_layer": 0.014}, "r2SCAN": {"vacuum_step_hafnia_less_silica_eV": -1.35, "slab_gap_eV": 3.517, "highest_filled_state_shares": {"Si": 0.0, "O": 0.95, "Hf": 0.02, "P": 0.0, "Yb": 0.03}, "lowest_empty_state_shares": {"Si": 0.0, "O": 0.14, "Hf": 0.85, "P": 0.0, "Yb": 0.0}, "threshold_shift_V": -0.006, "largest_force_left_eV_per_angstrom": 0.083, "dopants": {"P": {"effective_coordination_number": 3.92, "oxygen_bond_angstrom": 1.538, "share_of_its_oxygens_on_Si": 0.25, "share_of_its_oxygens_on_Hf": 0.38}, "Yb": {"effective_coordination_number": 5.15, "oxygen_bond_angstrom": 2.207, "share_of_its_oxygens_on_Si": 0.25, "share_of_its_oxygens_on_Hf": 0.58}}, "Si_O_Si_bridges": 42, "oxygens_on_one_Si": 12, "O_O_bonds": 0}, "structure_from_the_learned_potentials": {"cell_angstrom": [10.5, 10.5, 28.0], "elements": "Si Si O O O O Si Si O Si Si Si O O Si O O O O O Si Si Si O Si Si O O Si Si O Si O O O O O Si Si O O O O O O O O O O O Si O Si O O O Si O O O Si O O O O O O O O Si Si O O O O O O O O Hf Hf O Hf Hf O O Hf O O Hf Hf O O O Hf O O O O O O O Hf O O Hf Hf Hf Hf O O Hf Hf O O O Hf Hf O O O O O O Hf O O Hf Hf O O O O Hf O O Hf O O O Hf O Hf O O O P Yb O Yb O P O O O O", "tags": "010100010111011111010101011000001110111100011011101101011010000110011010122222112222222112211212121211111112222112212221112122121212211111221111111111111111", "positions_angstrom": [[0.085, 1.847, 6.226], [1.582, 8.763, 9.253], [5.733, 1.923, 8.888], [1.265, 4.722, 9.852], [9.48, 2.924, 5.595], [9.494, 8.159, 6.166], [8.336, 3.964, 6.222], [0.512, 9.737, 11.758], [6.788, 7.422, 5.936], [2.387, 3.736, 10.538], [5.759, 0.792, 10.152], [2.714, 0.712, 10.809], [6.843, 3.628, 5.647], [9.498, 6.415, 10.209], [5.678, 8.324, 10.62], [2.586, 4.414, 12.011], [5.18, 8.502, 12.145], [9.906, 0.358, 11.31], [8.656, 5.58, 6.117], [4.556, 6.853, 14.258], [0.212, 9.227, 6.517], [10.286, 5.003, 10.53], [4.4, 2.756, 8.494], [1.649, 4.098, 16.43], [8.275, 7.118, 6.598], [8.391, 7.57, 9.77], [2.492, 10.111, 9.614], [4.267, 8.167, 5.155], [3.259, 9.254, 5.905], [3.869, 7.798, 8.273], [1.657, 8.867, 5.794], [5.261, 3.991, 5.908], [7.641, 2.342, 14.923], [7.031, 7.407, 10.639], [9.953, 1.308, 14.729], [4.216, 2.88, 5.283], [4.322, 0.995, 10.952], [8.466, 0.928, 15.117], [5.496, 8.002, 13.696], [3.749, 3.619, 9.694], [1.594, 2.156, 5.677], [10.28, 0.24, 6.03], [2.362, 7.375, 8.701], [4.602, 7.59, 9.69], [0.028, 9.013, 13.085], [8.092, 7.309, 8.218], [8.668, 1.316, 9.157], [1.955, 2.148, 10.618], [9.367, 4.326, 16.318], [3.715, 9.208, 7.475], [7.788, 3.663, 15.791], [8.656, 9.181, 9.947], [5.203, 6.975, 5.834], [7.14, 4.994, 15.26], [8.313, 3.641, 7.802], [5.792, 9.718, 9.745], [8.577, 0.27, 10.373], [0.012, 2.103, 7.828], [0.81, 8.56, 10.661], [4.516, 6.73, 7.274], [3.172, 1.799, 5.954], [5.078, 5.465, 5.208], [3.427, 1.845, 7.565], [0.026, 4.914, 12.144], [9.501, 3.682, 10.007], [3.462, 0.288, 5.398], [4.916, 3.97, 7.52], [1.923, 0.037, 12.092], [7.149, 0.804, 11.036], [9.313, 2.744, 8.696], [1.371, 4.737, 13.058], [0.502, 9.185, 8.136], [2.95, 2.182, 19.128], [4.288, 4.255, 21.032], [1.812, 2.499, 22.79], [4.621, 6.004, 22.844], [9.871, 2.497, 22.845], [1.812, 6.002, 22.791], [7.063, 7.676, 13.789], [7.977, 6.287, 16.666], [3.178, 9.501, 21.317], [7.061, 9.503, 22.789], [5.766, 7.75, 22.419], [0.514, 4.247, 22.42], [4.288, 0.752, 21.033], [1.761, 7.752, 20.832], [0.514, 7.748, 22.419], [0.469, 5.258, 18.479], [2.797, 9.32, 15.523], [0.517, 0.748, 22.42], [8.429, 9.5, 21.317], [5.714, 2.197, 18.896], [5.981, 6.094, 17.19], [9.541, 0.749, 21.032], [4.369, 0.746, 18.549], [7.011, 7.748, 20.832], [7.901, 10.211, 14.234], [1.812, 9.5, 22.79], [9.278, 6.674, 15.068], [7.062, 6.003, 22.792], [1.345, 3.385, 14.028], [3.63, 3.986, 14.98], [2.228, 4.104, 18.579], [0.572, 2.67, 18.655], [1.418, 5.915, 14.16], [1.244, 7.224, 18.678], [9.423, 3.884, 18.352], [3.177, 6.004, 21.318], [5.764, 0.75, 22.42], [4.62, 9.5, 22.844], [7.059, 2.5, 22.789], [1.229, 0.683, 18.846], [8.869, 8.467, 14.085], [9.872, 5.998, 22.842], [1.761, 4.251, 20.834], [9.972, 9.114, 15.586], [8.428, 2.498, 21.318], [8.428, 5.999, 21.317], [4.618, 2.504, 22.845], [5.491, 6.146, 19.57], [0.433, 0.313, 17.126], [7.56, 8.131, 17.365], [9.538, 4.246, 21.033], [5.814, 9.897, 18.862], [3.178, 2.503, 21.317], [7.011, 0.75, 20.833], [4.124, 4.289, 17.802], [5.763, 4.252, 22.421], [5.936, 4.452, 18.686], [7.008, 4.252, 20.834], [4.536, 0.268, 16.614], [1.761, 0.753, 20.832], [9.539, 7.75, 21.03], [5.933, 7.799, 18.56], [4.575, 8.255, 16.965], [8.138, 5.476, 18.683], [7.347, 0.92, 18.587], [8.53, 2.362, 19.3], [4.29, 7.752, 21.031], [9.871, 9.498, 22.844], [9.496, 9.252, 17.523], [2.759, 5.998, 19.275], [0.486, 5.915, 15.936], [2.941, 9.943, 19.076], [2.381, 1.803, 15.631], [8.455, 9.859, 19.199], [2.342, 3.251, 15.254], [4.087, 5.903, 16.017], [10.007, 7.206, 17.433], [1.051, 0.081, 15.087], [2.062, 6.817, 16.833], [4.237, 9.403, 15.94], [8.205, 0.51, 16.762], [5.185, 9.32, 14.714], [7.359, 3.356, 17.342], [0.498, 9.131, 18.926]]}, "structure_after_r2SCAN": {"cell_angstrom": [10.5, 10.5, 28.0], "elements": "Si Si O O O O Si Si O Si Si Si O O Si O O O O O Si Si Si O Si Si O O Si Si O Si O O O O O Si Si O O O O O O O O O O O Si O Si O O O Si O O O Si O O O O O O O O Si Si O O O O O O O O Hf Hf O Hf Hf O O Hf O O Hf Hf O O O Hf O O O O O O O Hf O O Hf Hf Hf Hf O O Hf Hf O O O Hf Hf O O O O O O Hf O O Hf Hf O O O O Hf O O Hf O O O Hf O Hf O O O P Yb O Yb O P O O O O", "tags": "010100010111011111010101011000001110111100011011101101011010000110011010122222112222222112211212121211111112222112212221112122121212211111221111111111111111", "positions_angstrom": [[0.085, 1.847, 6.226], [1.576, 8.756, 9.257], [5.733, 1.923, 8.888], [1.266, 4.718, 9.842], [9.48, 2.924, 5.595], [9.494, 8.159, 6.166], [8.336, 3.964, 6.222], [0.503, 9.711, 11.769], [6.788, 7.422, 5.936], [2.379, 3.723, 10.526], [5.75, 0.79, 10.16], [2.702, 0.702, 10.817], [6.843, 3.628, 5.647], [9.502, 6.41, 10.212], [5.671, 8.288, 10.633], [2.593, 4.385, 12.001], [5.157, 8.384, 12.161], [9.896, 0.334, 11.338], [8.656, 5.58, 6.117], [4.616, 6.635, 14.239], [0.212, 9.227, 6.517], [10.288, 4.998, 10.528], [4.4, 2.756, 8.494], [1.651, 3.84, 16.388], [8.275, 7.118, 6.598], [8.39, 7.561, 9.771], [2.486, 10.1, 9.622], [4.267, 8.167, 5.155], [3.259, 9.254, 5.905], [3.869, 7.798, 8.273], [1.657, 8.867, 5.794], [5.261, 3.991, 5.908], [7.625, 2.12, 14.993], [7.029, 7.385, 10.627], [9.973, 1.141, 14.802], [4.216, 2.88, 5.283], [4.31, 0.994, 10.951], [8.485, 0.721, 15.152], [5.524, 7.813, 13.672], [3.742, 3.611, 9.688], [1.594, 2.156, 5.677], [10.28, 0.24, 6.03], [2.362, 7.375, 8.701], [4.599, 7.58, 9.683], [0.038, 8.968, 13.099], [8.092, 7.309, 8.218], [8.681, 1.314, 9.171], [1.941, 2.136, 10.612], [9.392, 4.131, 16.332], [3.715, 9.208, 7.475], [7.816, 3.492, 15.767], [8.647, 9.173, 9.967], [5.203, 6.975, 5.834], [7.194, 4.821, 15.201], [8.313, 3.641, 7.802], [5.781, 9.704, 9.79], [8.575, 0.266, 10.388], [0.012, 2.103, 7.828], [0.795, 8.546, 10.661], [4.516, 6.73, 7.274], [3.172, 1.799, 5.954], [5.078, 5.465, 5.208], [3.427, 1.845, 7.565], [0.033, 4.89, 12.14], [9.511, 3.676, 10.004], [3.462, 0.288, 5.398], [4.916, 3.97, 7.52], [1.914, 0.014, 12.1], [7.145, 0.808, 11.036], [9.313, 2.744, 8.696], [1.376, 4.664, 13.048], [0.502, 9.185, 8.136], [2.94, 1.908, 19.065], [4.279, 3.976, 20.974], [1.802, 2.221, 22.732], [4.611, 5.726, 22.786], [9.861, 2.219, 22.787], [1.802, 5.723, 22.733], [7.098, 7.512, 13.717], [8.009, 6.046, 16.689], [3.168, 9.223, 21.259], [7.051, 9.224, 22.731], [5.756, 7.472, 22.361], [0.505, 3.968, 22.362], [4.279, 0.474, 20.975], [1.751, 7.474, 20.774], [0.504, 7.47, 22.361], [0.49, 5.01, 18.404], [2.797, 9.052, 15.473], [0.507, 0.469, 22.362], [8.419, 9.222, 21.259], [5.73, 1.904, 18.808], [6.02, 5.838, 17.2], [9.531, 0.47, 20.974], [4.362, 0.462, 18.543], [7.001, 7.469, 20.774], [7.95, 10.005, 14.244], [1.802, 9.221, 22.732], [9.288, 6.481, 15.086], [7.053, 5.725, 22.734], [1.324, 3.279, 13.966], [3.618, 3.803, 14.923], [2.216, 3.845, 18.516], [0.553, 2.427, 18.631], [1.435, 5.797, 14.192], [1.27, 6.982, 18.648], [9.41, 3.671, 18.384], [3.168, 5.725, 21.26], [5.754, 0.472, 22.362], [4.61, 9.222, 22.786], [7.049, 2.221, 22.731], [1.219, 0.443, 18.816], [8.898, 8.262, 14.067], [9.862, 5.72, 22.784], [1.751, 3.972, 20.776], [9.969, 8.897, 15.577], [8.418, 2.219, 21.26], [8.419, 5.72, 21.259], [4.608, 2.226, 22.787], [5.464, 5.877, 19.542], [0.511, 0.036, 17.087], [7.582, 7.878, 17.363], [9.529, 3.968, 20.975], [5.807, 9.609, 18.83], [3.168, 2.224, 21.259], [7.001, 0.472, 20.775], [4.115, 4.038, 17.77], [5.754, 3.974, 22.363], [5.902, 4.186, 18.666], [6.999, 3.974, 20.776], [4.479, -0.006, 16.619], [1.751, 0.474, 20.774], [9.53, 7.471, 20.972], [5.949, 7.528, 18.548], [4.578, 7.982, 16.932], [8.237, 5.308, 18.788], [7.343, 0.606, 18.593], [8.495, 2.102, 19.244], [4.28, 7.474, 20.973], [9.861, 9.22, 22.786], [9.526, 9.001, 17.506], [2.743, 5.719, 19.246], [0.488, 5.691, 15.947], [2.946, 9.652, 19.068], [2.383, 1.593, 15.444], [8.461, 9.565, 19.176], [2.332, 3.059, 15.167], [4.124, 5.684, 15.99], [10.049, 6.979, 17.416], [1.056, -0.156, 15.028], [2.092, 6.552, 16.828], [4.222, 9.137, 15.923], [8.228, 0.27, 16.784], [5.202, 9.093, 14.727], [7.37, 3.32, 17.343], [0.498, 8.89, 18.912]]}, "run_times": ["melt and quench of 2 cells with the learned potential PET-MAD, 64 runs (156 atoms): 1,892 to 5,159 s each on 4 vCPUs (AMD EPYC, Intel Xeon).", "r²SCAN relaxation in VASP, 128 runs (156 atoms): 728 to 9,802 s each on 16 vCPUs (AMD EPYC, Intel Xeon).", "HSE06 single point in VASP, 4 runs (156 atoms): 1,035 to 1,265 s each on 16 vCPUs (AMD EPYC, Intel Xeon)."]}